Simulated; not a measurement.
{"formula": "NaLaGa4", "space_group": "P-6m2", "property": "orbital make-up of the electronic states", "method": {"name": "r²SCAN, with Löwdin's projections of the states", "program": "our DFT code", "known_error": "In our tests on 61 crystals, our DFT code and VASP agreed within 0.05 eV on a centre and 1 point on a share nine times in ten, but another choice of orbitals often changes a share by 10 to 60% of itself, and typically moves a centre by 0.1 eV, or by 0.3 for an early metal's d and 0.7 for a metal's p."}, "notes": ["Our DFT code projects the states on free atoms' orbitals, made orthogonal by Löwdin's method, and our own script averages over energy, so counts and shares are approximate.", "A shell's centre is the mean energy of the middle 80% of its filled states, over all its element's atoms, and its marks are the means around their 10% and 90% points. Its count includes its share of the bonds, so a formally empty shell has one too.", "Energies are from the Fermi level, and states are counted down to −12 eV, or −17 for La 5d, Ga 4s and Ga 4p. A shell may have gaps between its marks, so its centre is a mean and needn't be a level. Weight in a distant band can pull a mark far out, and the centre too.", "Densities of states are of both spins, and are converged to about 5%, except beside narrow peaks and in dips. Those at the Fermi level are averaged over about 0.1 eV, so beside a steep edge they take in its tail.", "The rest of the states lies in shells that aren't named, such as most elements' outer s, or in no orbital, as between the atoms. Most metals' empty p shells aren't projected on, so their neighbours' counts and shares take in part of that weight.", "The d shell of La is wide enough to take in part of the neighbours' states, so its weight in the filled states and at the Fermi level can be too high.", "The f shell of La is empty in the free atom, so its count is mixed in from other states, and its weight in the filled states and at the Fermi level depends much on the projection."], "structure": {"cell": {"a": 4.47, "c": 7.347}, "sites": [["Na", "1a", 0, 0, 0], ["La", "1b", 0, 0, 0.5], ["Ga", "2h", "1/3", "2/3", 0.1907], ["Ga", "2i", "2/3", "1/3", 0.2711]], "relaxed_in": "r²SCAN", "starting_structure": "a calculated one from the Alexandria database"}, "values": {"filled_shells": {"La 5d": {"electrons_per_atom": 2.3, "centre_eV": -2.75, "lower_mark_eV": -7.1, "upper_mark_eV": -1.0}, "La 4f": {"electrons_per_atom": 0.2, "centre_eV": -1.88, "lower_mark_eV": -5.0, "upper_mark_eV": -0.7}, "Ga 4s": {"electrons_per_atom": 1.1, "centre_eV": -6.78, "lower_mark_eV": -8.9, "upper_mark_eV": -3.7}, "Ga 4p": {"electrons_per_atom": 2.1, "centre_eV": -2.88, "lower_mark_eV": -7.1, "upper_mark_eV": -1.1}}, "states_at_the_fermi_level_per_eV_per_atom": 0.045, "mean_states_per_eV_per_atom_in_ranges_from_the_fermi_level": {"−1.5 to 0 eV": 0.29, "−0.3 to 0 eV": 0.045, "0 to 0.3 eV": 0.053, "0 to 1.5 eV": 0.51}, "shares_at_the_fermi_level_percent": {"Ga 4p": 46, "La 5d": 27, "Ga 4s": 17, "La 4f": 7, "the rest": 3}, "states_at_the_fermi_level_per_eV_per_atom_of_its_element": {"La 5d": 0.073, "La 4f": 0.02, "Ga 4s": 0.011, "Ga 4p": 0.031}}, "ground_state": {"method": "r²SCAN", "program": "our DFT code", "energy_above_hull_meV_per_atom": 5, "magnetic_order": "none"}, "notes_on_the_results": {"notes": ["Within 1.5 eV of the Fermi level the density of states, per eV and atom and averaged over about 0.1 eV, is highest (0.94) at +0.80 eV. It stays above half of that from +0.43 to +1.13 eV. Within 1.5 eV of the Fermi level it is lowest (0.030) at +0.05 eV."]}, "run_times": {"this_property": ["Our DFT code, r²SCAN single point with density of states (6 atoms, 405 k-points, 2,601-point k-mesh for the density of states): 69 s on 4 vCPUs (Intel Xeon)."]}}